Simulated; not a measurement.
{"formula": "CuGa2Se3Br", "space_group": "Cm", "property": "electric field gradients and quadrupole couplings", "method": {"name": "r²SCAN+rVV10", "program": "dft", "known_error": "In our tests on 74 crystals, 83 quadrupole couplings of various elements lay typically 10% from the measured ones, and within 25% four times in five, though small ones can be far off."}, "notes": ["The gradients are for atoms at rest. Vzz is the tensor's principal value of largest size. A coupling is the size of eQVzz/h, for the isotope's tabulated quadrupole moment Q (Stone, IAEA, INDC(NDS)-0833, 2021). A site's number counts its element's sites in the structure's order.", "The remaining notes are on the crystal's structure and ground state.", "r²SCAN binds monovalent Cu in halides too weakly against divalent Cu and the metal, by 0.3 to 0.5 eV for each Cu atom in our tests against measurement. So it makes the real CuCl, CuBr and CuI unstable, and halides with less Cu too stable.", "r²SCAN+rVV10 puts Cu's and Ag's filled d levels too high, so such a compound's gap is typically 0.6 to 1.1 eV too narrow, and can close."], "caution": "Some of these results are doubtful; see the notes after them.", "structure": {"cell": {"a": 12.858, "b": 3.858, "c": 6.876, "beta": 99.02}, "sites": [["Cu", "2a", 0, 0, 0], ["Ga", "2a", 0.2553, 0, 0.7363], ["Ga", "2a", 0.5007, 0, 0.4901], ["Se", "2a", 0.4439, 0, 0.8102], ["Se", "2a", 0.6943, 0, 0.5326], ["Se", "2a", 0.9355, 0, 0.3022], ["Br", "2a", 0.196, 0, 0.0443]], "relaxed_in": "r²SCAN+rVV10", "starting_structure": "a calculated one, made by putting other elements into a structure from the Materials Project or the Crystallography Open Database and relaxing it with the learned potential PET-OMat"}, "values": {"sites": {"Cu": {"Vzz_1e21_V_per_m2": 2.49, "asymmetry": 0.65, "Vzz_axis": "along a (towards a neighbouring Br)", "isotope": "63Cu", "quadrupole_coupling_size_MHz": 13.3, "highest_NQR_line_MHz": 7.09}, "Ga1": {"Vzz_1e21_V_per_m2": -1.82, "asymmetry": 0.31, "isotope": "69Ga", "quadrupole_coupling_size_MHz": 7.52, "highest_NQR_line_MHz": 3.82}, "Ga2": {"Vzz_1e21_V_per_m2": 2.85, "asymmetry": 1.0, "isotope": "69Ga", "quadrupole_coupling_size_MHz": 11.8, "highest_NQR_line_MHz": 6.81}, "Se1": {"Vzz_1e21_V_per_m2": -20.7, "asymmetry": 0.6}, "Se2": {"Vzz_1e21_V_per_m2": -18.9, "asymmetry": 0.22}, "Se3": {"Vzz_1e21_V_per_m2": -23.8, "asymmetry": 0.59}, "Br": {"Vzz_1e21_V_per_m2": 34.9, "asymmetry": 0.64, "isotope": "79Br", "quadrupole_coupling_size_MHz": 260, "highest_NQR_line_MHz": 139}}}, "ground_state": {"method": "r²SCAN+rVV10", "program": "dft", "energy_above_hull_meV_per_atom": 25, "magnetic_order": "none"}, "notes_on_the_results": {"notes": ["By Löwdin's projections, Cu's d orbitals hold 9.84 electrons, and dxy + dx²−y² − (dxz + dyz)/2 − dz² is −0.01, with z along the axis of Vzz. These counts move charge from anions to cations, so they compare only between sites with like neighbours, and to about 0.03 electron. A positive imbalance makes Vzz more positive, but uneven p orbitals, which aren't counted, often outweigh it.", "Where the asymmetry is near 1, Vzz's sign and axis say little."]}, "run_times": {"this_property": ["r²SCAN+rVV10 single point with electric field gradients (7 atoms, 240 k-points): 53 s on 4 vCPUs (Intel Xeon).", "r²SCAN+rVV10 single point (7 atoms, 240 k-points): 68 s on 4 vCPUs (Intel Xeon).", "Together these used 8.1 vCPU-minutes."]}}